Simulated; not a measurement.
{"formula": "NbRh4Pt2", "space_group": "P1", "property": "relaxed structure and formation energy", "method": {"name": "r²SCAN", "program": "dft", "known_error": "On alloys and other crystals with few anions or none in our tests, it missed measured formation enthalpies by 0.05 eV per atom and volumes by 1.5% on average. Its competing phases and elements may have used any of our builds. Put on one zero, their energies agreed within 0.13 meV per atom in nine of ten, but about one magnetic run in fifty ended in another state."}, "notes": ["A learned potential took the relaxation's first steps, and DFT finished it. No distortion of lower symmetry was looked for, except any that an order of spins or orbitals brings, so the crystal may be unstable against one.", "The values with spin–orbit coupling rest on a further run, with no atom moved. All the others leave it out.", "The hull is built from a list of measured and predicted phases of these elements, in the same method. Most of those were relaxed by a learned potential and then loosely by DFT, which in a few left the potential's cell as it was.", "In our tests the cohesive energies of 22 transition metals missed by 0.4 eV per atom on average, and a compound carries its elements' errors in proportion.", "The states at the Fermi level are averaged over about 0.1 eV.", "A label such as Nb1 counts that element's sites, in the structure's order.", "The formation energy is relative to bcc Nb, fcc Rh and fcc Pt.", "Our list of phases has no other structure of this formula, so none was compared."], "structure": {"cell": {"a": 5.265, "b": 6.507, "c": 7.051, "alpha": 64.94, "beta": 70.92, "gamma": 75.85}, "sites": [["Nb", "1a", 0, 0, 0], ["Nb", "1a", 0.19, 0.7647, 0.5509], ["Rh", "1a", 0.1435, 0.5781, 0.2961], ["Rh", "1a", 0.289, 0.1393, 0.5779], ["Rh", "1a", 0.484, 0.904, 0.123], ["Rh", "1a", 0.6167, 0.4812, 0.4133], ["Rh", "1a", 0.7158, 0.8616, 0.4289], ["Rh", "1a", 0.7749, 0.0567, 0.6861], ["Rh", "1a", 0.8627, 0.4326, 0.7136], ["Rh", "1a", 0.9079, 0.6317, 0.9786], ["Pt", "1a", 0.0524, 0.1908, 0.2651], ["Pt", "1a", 0.3312, 0.3377, 0.832], ["Pt", "1a", 0.4286, 0.7145, 0.867], ["Pt", "1a", 0.5807, 0.2891, 0.1454]], "relaxed_in": "r²SCAN", "before_relaxation": {"source": "a calculated one from the Alexandria database", "space_group": "P1", "cell": {"a": 5.306, "b": 6.572, "c": 7.126, "alpha": 64.91, "beta": 70.91, "gamma": 75.86}, "sites": [["Nb", "1a", 0, 0, 0], ["Nb", "1a", 0.1901, 0.7634, 0.5509], ["Rh", "1a", 0.143, 0.5763, 0.2952], ["Rh", "1a", 0.2877, 0.1398, 0.5772], ["Rh", "1a", 0.4826, 0.9031, 0.123], ["Rh", "1a", 0.6169, 0.4797, 0.4127], ["Rh", "1a", 0.7155, 0.8606, 0.4287], ["Rh", "1a", 0.7732, 0.0543, 0.6872], ["Rh", "1a", 0.8617, 0.4317, 0.7141], ["Rh", "1a", 0.9072, 0.6297, 0.9787], ["Pt", "1a", 0.0512, 0.1896, 0.2651], ["Pt", "1a", 0.3316, 0.3367, 0.8321], ["Pt", "1a", 0.4278, 0.7146, 0.8657], ["Pt", "1a", 0.5794, 0.2882, 0.1451]]}}, "values": {"formation_energy_eV_per_atom": -0.334, "energy_above_hull_meV_per_atom": 71, "cohesive_energy_eV_per_atom": 5.98, "band_gap_eV": 0.0, "states_at_fermi_level_per_eV_per_atom": 1.15, "unenhanced_sommerfeld_coefficient_mJ_per_K2_per_mol_of_atoms": 2.72, "density_g_per_cm3": 14.48, "volume_Å3_per_atom": 14.66, "magnetic_order": "none", "formation_energy_with_spin_orbit_eV_per_atom": -0.331, "band_gap_with_spin_orbit_eV": 0.0, "states_at_fermi_level_with_spin_orbit_per_eV_per_atom": 1.13, "dimensions_of_bonding": 3, "is_polar": true, "nearest_neighbours_Å": {"Nb–Rh": 2.63, "Rh–Rh": 2.69, "Rh–Pt": 2.7, "Pt–Pt": 2.72}, "neighbours": {"Nb1": "8 Rh at 2.63 to 2.80 Å and 4 Pt (1 at 2.73, 2 at 2.75 and 1 at 2.76 Å) [anticuboctahedron]", "Nb2": "9 Rh at 2.65 to 2.76 Å and 3 Pt (2 at 2.74 and 1 at 2.77 Å) [anticuboctahedron]", "Rh1 and Rh6": "2 Nb at 2.65 to 2.76 Å, 7 Rh at 2.69 to 2.81 Å and 3 Pt at 2.70 to 2.82 Å [anticuboctahedron]", "Rh2 and Rh7": "6 Rh at 2.69 to 2.79 Å, 4 Pt at 2.70 to 2.79 Å and 2 Nb at 2.71 to 2.77 Å [anticuboctahedron]", "Rh3": "5 Rh (2 at 2.70, 2 at 2.73 and 1 at 2.81 Å), 4 Pt at 2.70 to 2.81 Å and 3 Nb (1 at 2.71, 1 at 2.76 and 1 at 2.80 Å) [anticuboctahedron]", "Rh4": "8 Rh at 2.70 to 2.80 Å, 3 Pt (1 at 2.70, 1 at 2.74 and 1 at 2.81 Å) and 1 Nb at 2.73 Å [anticuboctahedron]", "Rh5": "6 Rh at 2.70 to 2.76 Å, 3 Pt (2 at 2.74 and 1 at 2.81 Å) and 3 Nb (2 at 2.75 and 1 at 2.76 Å) [anticuboctahedron]", "Rh8": "2 Nb at 2.63 and 2.75 Å, 5 Rh at 2.70 to 2.80 Å and 5 Pt at 2.72 to 2.81 Å [anticuboctahedron]", "Pt1 and Pt2": "7 Rh at 2.70 to 2.81 Å, 3 Pt at 2.72 to 2.80 Å and 2 Nb at 2.74 to 2.76 Å [anticuboctahedron]", "Pt3": "8 Rh at 2.70 to 2.82 Å, 2 Nb at 2.73 and 2.77 Å and 2 Pt at 2.74 and 2.75 Å [anticuboctahedron]", "Pt4": "4 Pt at 2.72 to 2.80 Å, 7 Rh at 2.74 to 2.82 Å and 1 Nb at 2.75 Å [anticuboctahedron]"}, "shortest_distances_of_other_pairs_Å": {"Nb–Nb": 3.83}, "lowest_mixture_of_other_formulas": [{"formula": "NbRh4Pt4", "space_group": "I4/mmm", "share_of_atoms": 0.429, "formation_energy_eV_per_atom": -0.368, "structure_is_by_analogy": true}, {"formula": "NbRh2Pt", "space_group": "P4/mmm", "share_of_atoms": 0.381, "formation_energy_eV_per_atom": -0.649, "structure_is_from": "OQMD"}, {"formula": "Rh", "share_of_atoms": 0.191}], "energy_above_that_mixture_meV_per_atom": 71}, "notes_on_the_results": {"notes": ["No lower state came from starting with parallel or opposed spins."]}, "run_times": {"relaxation_and_ground_state": ["The learned potential PET-MAD, first guess at the structure, which DFT may not use (14 atoms): 13 s on 4 vCPUs (AMD EPYC).", "r²SCAN single point, 23 runs (14 atoms): from 14 s (175 k-points, light settings) to 2.9 min (490 k-points) on 16 vCPUs (Intel Xeon), summing to 22 min.", "r²SCAN relaxation (14 atoms, 175 k-points, 5 steps): 48 s on 16 vCPUs (Intel Xeon).", "r²SCAN single point with band energies (14 atoms, 240 k-points, bands at 583 k-points): 77 s on 16 vCPUs (Intel Xeon).", "r²SCAN single point with density of states (14 atoms, 96 k-points, 768-point k-mesh for the density of states): 42 s on 16 vCPUs (Intel Xeon).", "r²SCAN+SOC single point with density of states (14 atoms, 96 k-points, 768-point k-mesh for the density of states): 3.7 min on 16 vCPUs (Intel Xeon).", "Together these used 7.6 vCPU-hours."]}}